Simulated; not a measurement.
{"material": "amorphous SiO₂/largely crystalline HfO₂ with an oxide layer of 75% Li and 25% Ta", "family": "dipole layers between amorphous silica and largely crystalline hafnia", "design": {"dopant": "Ta", "codopant": "Li", "share": 75}, "added_cations_1e14_per_cm2": {"Li": 5.44, "Ta": 1.81}, "method": "Learned potentials made this structure. NEP89 quenched the two films, and PET-MAD relaxed them, and then, with every mass set to 25 u, melted the middle of the stack at 5000 K, held it at 3200 K for 4.5 ps, cooled it to 1400 K in 9 ps and then to 100 K, and relaxed it. r²SCAN at 500 eV (PAW, Γ point, dipole correction) then relaxed it for up to 12 steps, towards 0.12 eV/Å. Atoms tagged 0 stayed where the potentials put them, and those tagged 2 moved as one body. The undoped stacks' and crystalline oxides' values were calculated beforehand in the DFT code, with the same PAW files. A threshold shift is the vacuum step of a blank, which is the same stack with a layer of HfO₂, less this stack's.", "check_against_measurements": "This method missed its check: for six elements, differences between mean shifts were 0.32 V off, where 0.25 was allowed and predicting no change gives 0.44. That supports a large change's direction, and not its size. The other quantities are unchecked. No measured shift was compared for Li.", "limits": "There is no silicon channel, gate metal or fixed charge, and the layer was put at the interface by hand. The potentials have no explicit long-range electrostatics. PET-MAD's energies favour large dipoles more than r²SCAN's do, so it probably exaggerates differences between layers. The slab's free faces can set its gap. The melt's height is fixed by an assumed volume for each oxide, which the added thickness mostly repeats.", "note": "This is one small glass. Its step scatters from glass to glass by 0.6 to 1.2 V, depending on the layer, so only the mean of many is a prediction. A state's shares are as the DFT code divides it among the atoms, and another division would give other shares.", "zero_of_the_shifts": "The blank only adds HfO₂ to HfO₂, which should shift nothing, yet its vacuum step lies 0.26 ± 0.05 V from that of the stack with no layer, for an unknown cause. So the zero of these shifts is unsure by about that much, and those from the blank were mostly more negative than the measured ones.", "threshold_shift_of_all_cells_V": {"mean": -0.899, "standard_error": 0.077, "cells": 127, "mean_from_the_stack_with_no_layer": -0.644}, "r2SCAN": {"vacuum_step_hafnia_less_silica_eV": 0.111, "slab_gap_eV": 4.004, "highest_filled_state_shares": {"O": 0.96, "Si": 0.0, "Hf": 0.04, "Li": 0.0, "Ta": 0.0}, "lowest_empty_state_shares": {"O": 0.47, "Si": 0.07, "Hf": 0.14, "Li": 0.02, "Ta": 0.3}, "threshold_shift_V": -1.526, "largest_force_left_eV_per_angstrom": 0.105, "dopants": {"Li": {"effective_coordination_number": 2.73, "oxygen_bond_angstrom": 1.953, "share_of_its_oxygens_on_Si": 0.5, "share_of_its_oxygens_on_Hf": 0.56}, "Ta": {"effective_coordination_number": 4.5, "oxygen_bond_angstrom": 1.906, "share_of_its_oxygens_on_Si": 0.11, "share_of_its_oxygens_on_Hf": 0.78}}, "Si_O_Si_bridges": 44, "oxygens_on_one_Si": 8, "O_O_bonds": 0}, "structure_from_the_learned_potentials": {"cell_angstrom": [10.5, 10.5, 28.0], "elements": "O O O O O Si Si O Si Si Si O Si Si O O O Si O Si Si O O Si Si Si O O O O O Si O O O O O O O O Si O O O Si O O O O O O O O Si O O O Si Si O Si Si Si O Si O Si O O O O O Hf O O O Hf O Hf O O O O O O O Hf O O O Hf Hf O O O O Hf O O O O O O Hf Hf O Hf O Hf O O Hf O O Hf Hf O O Hf O Hf O Hf O Hf O Hf O O Hf O Hf O O Hf O O O O O O O Hf Hf Li O Li Ta Li O O O O Li O Li O O Li Ta", "tags": "1010110000001111001011010011000100110011101000010101110010110100101101102112222212121122122122212121111111122221112221122112111222121212212112111111111111111111", "positions_angstrom": [[10.155, 7.556, 10.818], [6.463, 9.793, 5.234], [8.37, 6.156, 12.072], [7.145, 3.904, 5.615], [4.072, 3.325, 13.314], [9.357, 0.83, 9.016], [5.062, 9.721, 6.072], [4.737, 3.018, 6.158], [2.286, 0.317, 6.152], [1.471, 7.931, 7.421], [6.609, 5.971, 8.507], [3.157, 4.156, 7.888], [0.485, 4.679, 13.539], [9.716, 6.036, 11.191], [1.278, 8.222, 8.978], [1.828, 5.376, 14.103], [5.326, 6.929, 8.133], [5.747, 4.28, 6.35], [2.446, 7.78, 15.1], [3.699, 2.698, 7.348], [0.501, 8.829, 10.235], [5.01, 3.044, 10.774], [3.79, 0.089, 5.516], [5.356, 3.31, 12.395], [8.681, 3.822, 6.183], [6.807, 9.943, 8.501], [9.978, 10.061, 9.831], [4.298, 8.986, 11.286], [4.597, 8.189, 5.962], [6.177, 4.528, 7.901], [0.676, 4.201, 8.527], [3.806, 2.154, 10.12], [8.748, 3.639, 7.803], [8.982, 10.395, 5.295], [0.414, 5.32, 12.024], [6.705, 5.738, 10.068], [1.889, 9.407, 6.863], [8.011, 6.479, 7.786], [9.677, 2.262, 9.737], [7.68, 0.78, 8.955], [2.175, 4.375, 9.19], [4.516, 2.015, 8.567], [6.126, 4.767, 12.42], [9.978, 0.842, 7.511], [9.97, 1.032, 5.895], [5.452, 10.163, 7.611], [8.366, 7.775, 5.472], [2.412, 2.933, 10.003], [2.732, 6.909, 7.168], [1.642, 9.383, 11.247], [0.962, 0.732, 5.288], [3.052, 9.672, 16.832], [3.472, 0.857, 11.016], [3.083, 9.938, 11.767], [9.45, 2.54, 5.536], [2.49, 1.681, 7.025], [6.158, 7.438, 11.965], [7.912, 9.303, 5.813], [5.911, 8.923, 11.373], [6.511, 9.101, 9.85], [9.066, 6.73, 6.527], [6.819, 6.007, 11.662], [4.341, 6.862, 6.823], [4.889, 5.607, 5.918], [6.883, 0.738, 13.392], [9.337, 5.275, 5.845], [9.757, 3.756, 9.067], [6.611, 10.023, 12.325], [0.046, 7.358, 6.857], [2.458, 5.607, 10.09], [9.301, 4.962, 10.04], [7.828, 9.237, 7.447], [9.544, 9.418, 21.226], [0.359, 9.442, 16.446], [6.624, 5.151, 18.289], [0.157, 0.668, 20.946], [6.876, 7.668, 22.317], [5.724, 2.418, 22.756], [4.285, 2.416, 21.237], [2.916, 9.41, 22.699], [1.716, 7.283, 17.917], [0.472, 5.919, 22.762], [1.605, 3.99, 16.47], [5.725, 5.922, 22.756], [7.16, 3.122, 14.999], [10.428, 6.676, 16.227], [6.877, 4.169, 22.322], [2.915, 5.913, 22.71], [4.084, 9.323, 19.168], [0.158, 4.167, 20.95], [9.542, 2.419, 21.229], [3.686, 7.628, 18.088], [2.879, 0.667, 20.751], [5.405, 4.166, 20.94], [2.916, 2.409, 22.715], [4.268, 2.493, 19.012], [9.543, 5.919, 21.225], [4.721, 3.277, 16.44], [0.473, 2.416, 22.766], [3.669, 5.711, 16.842], [9.054, 6.017, 19.027], [0.539, 9.786, 13.999], [9.172, 3.939, 16.721], [1.795, 6.043, 16.044], [9.404, 10.161, 15.038], [8.466, 1.013, 13.778], [6.17, 1.984, 16.259], [5.406, 7.665, 20.931], [4.288, 5.914, 21.236], [2.882, 7.654, 20.75], [8.164, 2.422, 22.694], [8.074, 0.573, 18.679], [2.427, 1.277, 15.248], [4.312, 6.07, 19.188], [1.625, 7.664, 22.336], [1.623, 4.163, 22.342], [8.132, 4.168, 20.737], [9.687, 9.682, 19.018], [6.698, 9.264, 16.491], [8.132, 0.672, 20.737], [6.873, 0.669, 22.32], [8.083, 0.3, 16.669], [4.722, 4.347, 18.158], [8.164, 9.419, 22.687], [8.401, 4.024, 18.491], [5.371, 0.358, 17.23], [9.085, 3.151, 14.912], [2.88, 4.156, 20.758], [0.474, 9.416, 22.763], [4.289, 9.415, 21.228], [9.434, 2.256, 19.106], [1.625, 0.664, 22.338], [5.603, 7.741, 17.297], [0.16, 7.669, 20.942], [7.221, 7.216, 18.776], [5.725, 9.418, 22.75], [8.164, 5.922, 22.689], [1.803, 1.394, 18.019], [8.134, 7.666, 20.734], [8.254, 7.807, 17.24], [9.536, 5.004, 14.22], [5.403, 0.668, 20.935], [10.328, 8.009, 17.711], [3.7, 0.56, 18.319], [2.478, 2.284, 13.534], [6.1, 0.421, 14.797], [2.325, 5.869, 11.838], [1.332, 2.18, 16.4], [6.264, 2.895, 9.166], [0.534, 3.073, 13.745], [6.385, 2.083, 12.637], [3.103, 10.04, 13.378], [7.97, 8.804, 14.939], [4.084, 4.255, 14.959], [10.139, 1.588, 15.842], [0.435, 0.755, 19.099], [6.999, 9.378, 18.72], [7.066, 2.41, 18.066], [8.892, 6.584, 15.237], [2.124, 9.584, 15.058]]}, "structure_after_r2SCAN": {"cell_angstrom": [10.5, 10.5, 28.0], "elements": "O O O O O Si Si O Si Si Si O Si Si O O O Si O Si Si O O Si Si Si O O O O O Si O O O O O O O O Si O O O Si O O O O O O O O Si O O O Si Si O Si Si Si O Si O Si O O O O O Hf O O O Hf O Hf O O O O O O O Hf O O O Hf Hf O O O O Hf O O O O O O Hf Hf O Hf O Hf O O Hf O O Hf Hf O O Hf O Hf O Hf O Hf O Hf O O Hf O Hf O O Hf O O O O O O O Hf Hf Li O Li Ta Li O O O O Li O Li O O Li Ta", "tags": "1010110000001111001011010011000100110011101000010101110010110100101101102112222212121122122122212121111111122221112221122112111222121212212112111111111111111111", "positions_angstrom": [[10.117, 7.598, 10.786], [6.463, 9.793, 5.234], [8.362, 6.179, 12.045], [7.145, 3.904, 5.615], [4.009, 3.389, 13.252], [9.35, 0.845, 9.016], [5.062, 9.721, 6.072], [4.737, 3.018, 6.158], [2.286, 0.317, 6.152], [1.471, 7.931, 7.421], [6.609, 5.971, 8.507], [3.157, 4.156, 7.888], [0.516, 4.779, 13.49], [9.705, 6.072, 11.159], [1.27, 8.231, 8.972], [1.864, 5.484, 14.024], [5.326, 6.929, 8.133], [5.747, 4.28, 6.35], [2.4, 7.896, 15.012], [3.699, 2.698, 7.348], [0.495, 8.854, 10.222], [4.972, 3.118, 10.738], [3.79, 0.089, 5.516], [5.312, 3.366, 12.366], [8.681, 3.822, 6.183], [6.807, 9.943, 8.501], [9.975, 10.081, 9.817], [4.281, 8.989, 11.259], [4.597, 8.189, 5.962], [6.177, 4.528, 7.901], [0.676, 4.201, 8.527], [3.799, 2.177, 10.108], [8.748, 3.639, 7.803], [8.982, 10.395, 5.295], [0.429, 5.384, 11.962], [6.705, 5.76, 10.065], [1.889, 9.407, 6.863], [8.011, 6.479, 7.786], [9.67, 2.276, 9.738], [7.676, 0.784, 8.945], [2.174, 4.379, 9.189], [4.516, 2.015, 8.567], [6.098, 4.812, 12.406], [9.978, 0.842, 7.511], [9.97, 1.032, 5.895], [5.452, 10.163, 7.611], [8.366, 7.775, 5.472], [2.395, 2.933, 9.987], [2.732, 6.909, 7.168], [1.644, 9.412, 11.218], [0.962, 0.732, 5.288], [3.043, 9.78, 16.767], [3.492, 0.866, 10.975], [3.085, 9.965, 11.741], [9.45, 2.54, 5.536], [2.49, 1.681, 7.025], [6.158, 7.473, 11.961], [7.912, 9.303, 5.813], [5.893, 8.947, 11.356], [6.502, 9.094, 9.834], [9.066, 6.73, 6.527], [6.806, 6.041, 11.656], [4.341, 6.862, 6.823], [4.889, 5.607, 5.918], [6.86, 0.802, 13.324], [9.337, 5.275, 5.845], [9.754, 3.766, 9.068], [6.581, 10.075, 12.268], [0.046, 7.358, 6.857], [2.474, 5.619, 10.068], [9.289, 4.986, 10.015], [7.828, 9.237, 7.447], [9.54, 9.56, 21.136], [0.359, 9.565, 16.369], [6.619, 5.278, 18.197], [0.153, 0.81, 20.856], [6.872, 7.81, 22.227], [5.72, 2.56, 22.666], [4.281, 2.558, 21.146], [2.912, 9.552, 22.608], [1.701, 7.394, 17.841], [0.468, 6.06, 22.672], [1.589, 4.127, 16.389], [5.721, 6.063, 22.666], [7.167, 3.2, 14.887], [10.417, 6.839, 16.136], [6.872, 4.311, 22.232], [2.911, 6.055, 22.62], [4.081, 9.471, 19.088], [0.154, 4.308, 20.859], [9.537, 2.56, 21.139], [3.668, 7.776, 18.039], [2.875, 0.808, 20.661], [5.401, 4.308, 20.85], [2.912, 2.551, 22.625], [4.266, 2.628, 18.919], [9.539, 6.06, 21.135], [4.72, 3.416, 16.349], [0.468, 2.558, 22.676], [3.657, 5.852, 16.759], [9.054, 6.166, 18.936], [0.532, 9.94, 13.916], [9.18, 4.08, 16.659], [1.78, 6.174, 15.98], [9.392, 10.29, 14.96], [8.445, 1.068, 13.649], [6.156, 2.111, 16.185], [5.402, 7.806, 20.841], [4.283, 6.056, 21.146], [2.878, 7.796, 20.66], [8.159, 2.564, 22.604], [8.06, 0.707, 18.592], [2.397, 1.394, 15.196], [4.322, 6.21, 19.104], [1.62, 7.806, 22.245], [1.619, 4.305, 22.252], [8.128, 4.31, 20.647], [9.684, 9.826, 18.919], [6.684, 9.381, 16.416], [8.128, 0.814, 20.647], [6.869, 0.811, 22.229], [8.064, 0.422, 16.581], [4.712, 4.495, 18.072], [8.159, 9.561, 22.597], [8.388, 4.164, 18.42], [5.364, 0.492, 17.158], [9.08, 3.309, 14.868], [2.876, 4.298, 20.668], [0.469, 9.558, 22.673], [4.285, 9.556, 21.138], [9.428, 2.395, 19.013], [1.621, 0.806, 22.247], [5.591, 7.868, 17.234], [0.156, 7.811, 20.851], [7.203, 7.35, 18.698], [5.721, 9.56, 22.659], [8.16, 6.064, 22.599], [1.787, 1.53, 17.932], [8.13, 7.808, 20.644], [8.244, 7.953, 17.178], [9.582, 5.151, 14.17], [5.399, 0.81, 20.844], [10.312, 8.124, 17.653], [3.688, 0.701, 18.24], [2.417, 2.334, 13.46], [6.082, 0.512, 14.731], [2.359, 5.909, 11.837], [1.298, 2.316, 16.325], [6.246, 2.926, 9.209], [0.548, 3.177, 13.692], [6.324, 2.126, 12.561], [3.111, 10.114, 13.338], [7.991, 8.904, 14.862], [3.956, 4.345, 14.898], [10.103, 1.719, 15.767], [0.411, 0.906, 19.014], [6.985, 9.519, 18.636], [7.063, 2.55, 17.971], [8.892, 6.849, 15.095], [2.092, 9.697, 15.017]]}, "run_times": ["melt and quench of 2 cells with the learned potential PET-MAD, 64 runs (160 atoms): 2,686 to 5,239 s each on 4 vCPUs (AMD EPYC, Intel Xeon).", "r²SCAN relaxation, 127 runs (160 atoms): 99 to 911 s each on 16 vCPUs (AMD EPYC, Intel Xeon).", "HSE06 single point, 3 runs (160 atoms): 622 to 738 s each on 16 vCPUs (Intel Xeon)."]}